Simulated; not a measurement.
{"formula": "CaY3", "space_group": "P-6m2", "property": "Bader charges", "method": {"name": "r²SCAN, with Bader's analysis of the density", "program": "our DFT code", "known_error": "In our tests on over 100 crystals, our DFT code's and VASP's mean charges of an element differed by 0.01 e in the median, and by about 0.3 e at most, in perchlorates, where our DFT code's match a calculation with all the electrons."}, "notes": ["A Bader charge is not an oxidation state: in a salt it's usually smaller, and in an alloy it also counts how the atoms share the space.", "Our own script averages the atoms' charges, and gives any maximum of the density on a bond between two like atoms of a non-metal or metalloid to those atoms.", "The remaining notes are on the crystal's structure and ground state.", "r²SCAN can give a metal moments that are too large, or that the real one lacks, and can choose the wrong order."], "caution": "Some of these results are doubtful; see the notes after them.", "values": {"mean_charges_e": null}, "structure": {"cell": {"a": 3.678, "c": 12.05}, "sites": [["Ca", "1a", 0, 0, 0], ["Y", "1b", 0, 0, 0.5], ["Y", "2h", "1/3", "2/3", 0.2625]], "relaxed_in": "r²SCAN", "starting_structure": "a calculated one from the Alexandria database"}, "ground_state": {"method": "r²SCAN", "program": "our DFT code", "energy_above_hull_meV_per_atom": 39, "magnetic_order": "ferrimagnetic", "kind_of_order_is_decided_in_this_method": false}, "notes_on_the_results": {"notes": ["A run for this analysis departs from the ground state's: a moment differs by 0.20 μB. So one of the two isn't converged, or they are in different states. For that reason its figures, which follow, don't count as the crystal's values.", "Bader charges, in e, as each element's mean: Ca +1.00.", "The density has maxima away from the nuclei, whose 0.49 electrons per formula unit belong to no atom.", "Some are so faint that a small change of the density could remove them. Y has −0.17 e with them and about −0.33 without, so its charge is not settled.", "The atoms' regions have mean volumes, in Å³, of: Ca 21.1 and Y 38.4. They leave out 3% of the cell, where the density is under 0.001 electrons per bohr³ or belongs to no atom.", "The remaining notes are on the crystal's structure and ground state.", "The magnetic order is undecided, since most of the net moment is that of Y spins, alone or in chains or layers, on which the other spins' couplings largely cancel, and no order was obtained that differs only in that these alternate."]}, "run_times": {"this_property": ["Our DFT code, r²SCAN single point with Bader charges (4 atoms, 1,800 k-points, spin-polarised): 91 s on 16 vCPUs (AMD EPYC)."]}}